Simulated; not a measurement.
{"formula": "Ca2Ir2B", "space_group": "Immm", "property": "electric field gradients and quadrupole couplings", "method": {"name": "r²SCAN", "program": "dft", "known_error": "These runs use's own PAW data, which differ from the ground state's."}, "notes": ["The gradients are for atoms at rest. Vzz is the tensor's principal value of largest size. A coupling is the size of eQVzz/h, for the isotope's tabulated quadrupole moment Q (Stone, IAEA, INDC(NDS)-0833, 2021).", "Spin–orbit coupling is left out, which can move the gradients at and beside Ir. In our tests it moved some heavy elements' by next to nothing, and Bi's in Bi₂Se₃ by over half."], "caution": "Some of these results are doubtful; see the notes after them.", "values": {"sites": {"Ca": {"Vzz_1e21_V_per_m2": -5.04, "asymmetry": 0.43, "isotope": "43Ca", "quadrupole_coupling_size_MHz": 4.97, "highest_NQR_line_MHz": 1.05}, "Ir": {"Vzz_1e21_V_per_m2": 30.7, "asymmetry": 0.96, "Vzz_axis": "along c", "isotope": "191Ir", "quadrupole_coupling_size_MHz": 607, "highest_NQR_line_MHz": 347}, "B": {"Vzz_1e21_V_per_m2": 1.99, "asymmetry": 0.16, "isotope": "11B", "quadrupole_coupling_size_MHz": 1.95, "highest_NQR_line_MHz": 0.981}}}, "structure": {"cell": {"a": 3.24, "b": 6.015, "c": 9.177}, "sites": [["Ca", "4i", 0, 0, 0.296], ["Ir", "4g", 0, 0.2273, 0], ["B", "2b", 0, 0.5, 0.5]], "relaxed_in": "r²SCAN", "starting_structure": "a calculated one from the Alexandria database"}, "ground_state": {"method": "r²SCAN", "program": "dft", "energy_above_hull_meV_per_atom": 90, "magnetic_order": "none"}, "notes_on_the_results": {"notes": ["By Löwdin's projections in the DFT code, Ir's d orbitals hold 8.08 electrons, and dxy + dx²−y² − (dxz + dyz)/2 − dz² is −0.33, with z along the axis of Vzz. These counts move charge from anions to cations, so they compare only between sites with like neighbours, and to about 0.03 electron. A positive imbalance makes Vzz more positive, but uneven p orbitals, which aren't counted, often outweigh it.", "The gradient at Ir is less sure than the known error says.", "At Ca and B, a coarser mesh of k-points may change the gradient by up to a quarter, or by 0.04 × 10²¹ V/m² where it is small.", "Where the asymmetry is near 1, Vzz's sign and axis say little."]}, "run_times": {"this_property": ["r²SCAN single point with electric field gradients (5 atoms, 4,320 k-points): 48 s on 4 vCPUs (Intel Xeon).", "r²SCAN single point with electric field gradients on a coarser k-mesh as a check (5 atoms, 2,304 k-points): 34 s on 4 vCPUs (Intel Xeon).", "r²SCAN single point (5 atoms, 1,152 k-points): 25 s on 4 vCPUs (Intel Xeon).", "Together these used 7.1 vCPU-minutes."]}}